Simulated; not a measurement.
{"formula": "RhSbS4", "space_group": "C2/m", "property": "refractive index and optical absorption", "method": {"name": "r²SCAN+rVV10 by independent particles, moved to HSE06's gap, without excitons, local fields, phonons or spin–orbit coupling", "program": "dft", "known_error": "In our tests on 54 crystals with direct gaps over 1.2 eV, it missed the refractive index measured below the gap by 3% on average, while Abbe numbers were about a quarter too high, and absorption near the edge was often only half the measured."}, "notes": ["Local fields would lower the index and the absorption most for light polarised perpendicular to its layers. In our tests on four layered semiconductors, that index less the one within the layers was 0.2 to 0.6 too high, so a large birefringence may be half the real one, and a small one many times too small or of the wrong sign. If p, d or f levels of Sb form a band edge, spin–orbit coupling mixes them, which can shrink the spread between polarisations.", "The onsets share the error of HSE06's gap. In our tests on 13 compounds of Ru, Rh or Os without moments, to which it gave under 2.3 eV, HSE06's gap was always wider than the measured one, by 0.35 eV on average.", "The remaining notes are on the crystal's structure and ground state.", "The gap in r²SCAN+rVV10 is typically 20 to 30% too narrow, by our tests."], "caution": "Some of these results are doubtful; see the notes after them.", "values": {"refractive_index_at_long_wavelengths": 3.21, "electronic_permittivity": 10.3, "refractive_index_at_589_nm": 4.19, "refractive_index_at_589_nm_by_polarisation": {"at 43° from a": 3.75, "at 32° from c": 4.36, "along b": 4.43}, "birefringence_at_long_wavelengths": 0.471, "birefringence_at_589_nm": 0.687, "abbe_number": null, "onset_of_direct_absorption_at_1_per_μm_eV": 2.04, "onset_above_band_gap_eV": 0.34, "onset_of_direct_absorption_at_10_per_μm_eV": 2.18, "direct_absorption_at_589_nm_per_μm": 5.4, "efficiency_of_an_ideal_solar_cell_0.5_μm_thick_by_direct_absorption_percent": 17.8}, "structure": {"cell": {"a": 11.545, "b": 3.573, "c": 6.148, "beta": 100.78}, "sites": [["Rh", "2a", 0, 0, 0], ["Sb", "2d", 0, 0.5, 0.5], ["S", "4i", 0.1236, 0, 0.3546], ["S", "4i", 0.3873, 0, 0.1127]], "relaxed_in": "r²SCAN+rVV10", "starting_structure": "a calculated one from the Alexandria database"}, "ground_state": {"method": "r²SCAN+rVV10", "program": "dft", "energy_above_hull_meV_per_atom": 0, "magnetic_order": "none"}, "notes_on_the_results": {"notes": ["Every transition is moved up by 0.40 eV, which makes the least direct gap 2.00 eV, as in HSE06. The band gap in HSE06 is 1.70 eV, and without phonons nothing is absorbed between the two.", "The transition across r²SCAN+rVV10's least direct gap, at Γ, is allowed: its Kane energy 2|p|²/m is 1.14 eV, as a mean over polarisations.", "Some polarisation reaches 1 per μm at 2.00 eV, and at 2.10 eV all of them do, a spread of 0.10 eV. The first polarisation lies nearly perpendicular to the bc plane and the last nearly perpendicular to the ab plane, 76° apart.", "Up to 9 eV, the mean ε₂, smoothed, has peaks of 14 at 3.2 eV and 11 at 5.5 eV.", "Light of 589 nm lies above the direct gap, so the index there is the real part of a complex one, which we haven't tested and which can change fast with the wavelength. The mean index rises by 0.2735 from 656 to 486 nm, for an Abbe number of 11.7, which doesn't count, since the crystal absorbs at or near those wavelengths.", "Sunlight (AM1.5G) offers 22.6 mA/cm² above the band gap of 1.70 eV, of which a film 500 nm thick on a mirror, with no reflection at its front, absorbs 13.9 by direct transitions. With only the radiative loss of a perfect absorber with that gap, a film's efficiency would be 17.8%. With so indirect a gap a real film also absorbs with a phonon's help, as silicon does, and could be far more efficient."]}, "run_times": {"this_property": ["HSE06 single point with band energies (6 atoms, 128 k-points, bands at 3 k-points): 17 s on 16 vCPUs (AMD EPYC).", "r²SCAN+rVV10 single point with independent-particle optics, 2 runs (6 atoms, 128 k-points): 15 s (1 k-point for the optics, 16 empty bands) and 2.5 min (30 empty bands) on 4 vCPUs (AMD EPYC).", "Together these used 16 vCPU-minutes."]}}